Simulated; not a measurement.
{"material": "amorphous Hf₄₆Si₃₆Zr₁₈ oxide", "nominal_atomic_percent": {"Hf": 15.33, "O": 66.67, "Si": 12.0, "Zr": 6.0}, "how_its_cells_were_made": "The learned potential PET-MAD-S 1.6 cooled 6 melts of about 100 atoms (starting temperature 4100 to 4500 K) at 89 to 99 K/ps, with its pressure corrected to DFT's, to 45% of their starting temperature, and then to 300 K in a few ps. VASP, in r²SCAN+rVV10 without spin, then relaxed each glass's atoms and volume at 0 K. Springs kept the hot anions from pairing. So fast a quench leaves more disorder than a real glass has, and the composition may really crystallise or unmix.", "cell": "Number 1 of 6. One cell's values scatter about the glass's.", "atoms_in_the_cell": {"Hf": 15, "O": 66, "Si": 12, "Zr": 6}, "structure": {"method": "A learned potential's quench, last relaxed in r²SCAN+rVV10 by our DFT code.", "cubic_cell_side_angstrom": 10.813, "positions_angstrom": {"Hf": [[5.61, 0.17, 9.12], [0.52, 7.22, 9.6], [0.51, 1.15, 1.14], [8.15, 1.55, 0.93], [5.0, 6.11, 6.28], [5.51, 5.03, 9.17], [7.91, 7.79, 8.94], [6.44, 6.67, 1.0], [9.39, 9.22, 0.81], [7.99, 4.87, 7.05], [2.17, 6.25, 4.37], [5.14, 2.92, 0.83], [9.15, 4.5, 10.38], [3.66, 2.64, 8.07], [2.52, 8.66, 7.13]], "O": [[6.22, 1.46, 10.67], [3.2, 2.29, 4.79], [0.95, 1.77, 2.97], [10.42, 0.08, 4.9], [1.88, 4.3, 3.62], [7.58, 10.36, 1.4], [6.61, 4.85, 5.58], [3.91, 4.96, 4.88], [5.84, 4.8, 0.45], [7.62, 0.62, 8.6], [0.16, 2.77, 5.31], [8.6, 2.51, 9.9], [9.73, 3.07, 1.2], [9.07, 1.34, 2.89], [9.64, 0.99, 7.53], [2.9, 6.7, 2.65], [3.89, 1.24, 1.35], [9.7, 0.42, 0.17], [4.16, 9.5, 7.9], [8.67, 9.09, 7.54], [10.56, 10.17, 2.31], [6.83, 2.78, 1.97], [6.16, 5.74, 2.97], [2.09, 3.96, 8.76], [4.28, 7.14, 0.56], [2.79, 4.96, 0.48], [5.96, 2.12, 4.88], [0.34, 5.01, 10.25], [5.27, 1.36, 7.37], [8.34, 9.72, 3.74], [9.63, 3.54, 8.02], [8.39, 5.6, 1.22], [6.17, 6.86, 9.84], [7.82, 8.04, 0.22], [1.22, 5.29, 6.22], [4.82, 4.16, 7.39], [3.29, 7.3, 5.77], [2.82, 10.71, 3.99], [2.37, 8.12, 9.1], [6.57, 8.17, 2.62], [3.62, 1.05, 9.45], [4.45, 3.39, 9.79], [0.54, 7.31, 4.87], [8.55, 3.67, 4.15], [6.03, 7.43, 5.12], [7.42, 0.25, 6.12], [4.32, 6.52, 8.18], [6.35, 9.17, 9.03], [7.54, 2.68, 7.09], [7.42, 4.49, 9.06], [1.99, 2.08, 7.04], [9.53, 5.85, 6.35], [0.6, 7.46, 7.5], [10.11, 8.7, 9.86], [4.42, 3.29, 2.86], [1.69, 10.25, 6.5], [9.96, 7.64, 1.84], [8.4, 6.68, 3.74], [5.76, 10.57, 3.35], [4.46, 9.93, 10.68], [10.48, 5.26, 2.89], [6.9, 6.48, 7.52], [1.53, 7.23, 0.49], [1.85, 10.69, 0.4], [1.49, 2.65, 0.15], [9.3, 6.27, 9.24]], "Si": [[3.31, 3.7, 4.02], [2.84, 6.53, 1.07], [9.36, 6.31, 2.45], [8.46, 10.64, 7.34], [7.02, 9.77, 2.81], [8.66, 2.11, 8.31], [3.35, 0.29, 0.08], [1.72, 4.11, 10.37], [0.13, 6.57, 6.24], [6.52, 1.6, 6.31], [6.81, 7.0, 3.83], [9.63, 10.73, 3.53]], "Zr": [[4.23, 0.99, 3.45], [0.64, 3.54, 7.04], [4.47, 8.16, 9.46], [10.38, 3.29, 3.34], [1.43, 0.89, 5.19], [6.7, 3.79, 3.81]]}}, "density": {"method": "The volume that VASP's r²SCAN+rVV10 gave after the learned potential's quench.", "known_error": "It was 4% from the measured density (root mean square) in 45 oxide glasses and dense films.", "g_per_cm3": 6.06}, "thermal_conductivity": {"method": "Calculated by the harmonic theory of Allen and Feldman, in r²SCAN+rVV10 without spin, by our plane-wave PAW DFT code. That relaxed the cell's atoms again at its volume, to 0.003 eV/Å, and found its force constants by perturbation theory, at 500 eV and Γ. They were interpolated to 4×4×4 wavevectors, with the long-ranged forces of the Born charges. A mode's diffusivity sums its couplings to the others by the heat flux, and we gave that sum's delta function a Gaussian's standard deviation of 1.3 meV, which is four spacings of the lower half of the modes. The modes have Bose–Einstein statistics, and the structure is frozen at every temperature. Anharmonicity, the long free paths of sound waves, any electrons' heat and a film's interfaces are left out.", "known_error": "It usually reads low, and it failed its check on films. For about 55 bulk oxide glasses at room temperature, it gave a median 0.8 of the measured value, and 0.65 to 1.1 for eight in ten. About a quarter of those were measured as diffusivities, which we multiplied by our own heat capacities. For 19 oxide and nitride films the median was 0.8 too, but that range was 0.5 to 1.6, and it predicted the changes between one laboratory's films no better than assuming none. In–Zn and In–Ga–Zn oxides read 0.45 to 0.75, and no oxide of Hf or Zr could be checked. Other temperatures are nearly unchecked, and the cold values can be much lower still, as Si₃N₄'s was at 100 K.", "at_300_k_w_per_m_k": 0.681, "along_x_y_and_z_at_300_k_w_per_m_k": [0.689, 0.704, 0.651], "by_temperature_w_per_m_k": {"100 K": 0.338, "150 K": 0.465, "200 K": 0.559, "250 K": 0.629, "300 K": 0.681, "400 K": 0.75, "500 K": 0.791, "600 K": 0.816}}, "dielectric_response": {"method": "Perturbation theory in r²SCAN+rVV10 by our DFT code, on a shifted 2×2×2 mesh, with the ions' part from the harmonic modes at Γ. One soft mode can dominate that part in a cell.", "known_error": "These weren't themselves checked against measurements. In 356 oxide cells both constants were a median 2% above those of a method in VASP, whose static constant erred by about 25% against measured oxides. That one was 1.6 to 1.8 times too high for five of nine films with much La or Zr, and only 0.4 to 0.6 of the four highest measured constants, those of Nb₂O₅, SrTa₂O₆, LaLuO₃ and a bismuth borate.", "electronic_dielectric_constant": 3.55, "static_dielectric_constant": 12.5, "mean_born_charges_e": {"Hf": 4.72, "O": -2.15, "Si": 3.47, "Zr": 4.89}}, "run_times": ["r²SCAN+rVV10 relaxation, perturbation theory with a field and Allen–Feldman sums in our DFT code (99 atoms): 700 s on 16 vCPUs (AMD EPYC)."]}